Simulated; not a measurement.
{"film": "organosilicate glass (SiCOH) with two methyl groups to three Si", "guest": "Bi", "charge": "0", "method": "Plane-wave PAW DFT in our DFT code, at Γ, in fixed periodic cells with one added atom of the guest. Many starts were proposed by a learned potential, and r²SCAN found every structure here, with a cutoff of 330 eV, coarse grids and a held total spin. Energies are single points at those structures, with a free spin and the program's search for lower electronic states, in r²SCAN, r²SCAN+rVV10 and PBEsol at 570 eV, and in HSE06 and DD-PBE0 at 510 eV. (The cutoffs are smooth, and the program's warnings quote their upper ends, 10% higher.) Another method may prefer another site, spin or path than r²SCAN's. DD-PBE0 is PBE0 with 1/ε∞ of exact exchange, here 0.48. A full shell with a wide gap was tested for a magnetic state only in r²SCAN. There is no spin–orbit coupling, and no thermal or zero-point term. A cell's highest filled and lowest empty Kohn–Sham levels are given where they lie at the guest, shifted for its images, which can put them outside the gap.", "cells": "The film is modelled by 5 periodic cells, with no surface, which were chosen from 12 for a low energy and a wide gap. Each was built from chosen groups, with no dangling bond, by Wooten, Winer and Weaire's bond switching on our own rough springs, at a chosen 1.45 g/cm³, so its chemistry is assumed, and a deposited film has more defects. The learned potential PET-MAD-S 1.6 then relaxed each, with or without a brief anneal, and kept whichever of 50 or more local disturbances lowered it, and r²SCAN+rVV10 relaxed it to zero stress. This record uses 4 of them.", "check_against_measurements": "This film and charge haven't been checked. In the method's main check, which it missed, singly charged ions' barriers in SiO₂ and As₂Se₃ were about a quarter too low. Six looser comparisons were from 56% too low to 31% too high, and four disputed or doubtful measurements were missed by factors of 2 to 9.", "known_errors": "Cells' barriers scatter by a median 21% of their mean. A missed chain leaves a barrier too high, and a missed site too low. Searched twice as hard from another seed, 11 barriers under 2.8 eV moved by a mean of 7% (37% at worst). Higher ones are usually too high: 11 moved by a mean of 12% (39% at worst), mostly downwards. The RPA, at r²SCAN's structures, differed from 113 full shells' barriers by a mean of 4%, and VASP's r²SCAN from 14 barriers by 1%. In cells four times as large, 9 barriers at charge +1 moved by a mean of 1.4%, and 3 other saddles weren't found again. Real films have rarer and deeper traps, and other defects, than a few small cells do.", "film_alone": {"atoms_in_a_cell": {"Si": 27, "C": 18, "O": 45, "H": 54}, "density_g_per_cm3": 1.6, "r²SCAN_permittivity_at_Γ_as_a_median_of_three_cells": {"static": 3.08, "optical": 2.09}, "gap_at_Γ_eV": {"r²SCAN": 6.3, "r²SCAN+rVV10": 6.16, "PBEsol": 5.66, "HSE06": 7.13, "DD-PBE0": 9.95}}, "definitions": "A cell's barrier is the highest top on the lowest chain of hops found that takes the guest from its lowest site to a site at least 10 Å away, and counts from the lowest site. The search, in r²SCAN, pulled the guest from the low sites in many directions, ran elastic bands between some of them, converged the saddles that mattered, and relaxed to both sides of each. The other methods were run only at the first site and r²SCAN's one or two highest tops, so they can miss their own highest. It's that atom's own barrier, with no field and no other defect. The charge is the whole cell's, and the barrier has no correction for its images. The film's strain energy is that of its atoms as they stand, with the guest taken away, over the untouched film. Its lasting change compares the last site with the first, each emptied and relaxed. Two of the film's atoms count as bonded up to 0.33 Å over their covalent radii's sum, unless both are Si, Ge, B or P and they share two or more N, O or C neighbours. A bond is listed as broken or made only if their distance also changes by over 0.5 Å, and a metal's contacts with metals, Si or Ge aren't listed.", "this_charge's_mean_energy_over_the_stablest_at_mid-gap_eV": {"r²SCAN": 0.0, "HSE06": 0.0}, "mean_barrier_eV": {"r²SCAN": 1.2, "r²SCAN+rVV10": 1.15, "PBEsol": 1.09, "HSE06": 1.29, "DD-PBE0": 1.29}, "methods_spread_percent_of_r²SCAN's": 17, "methods_agree_on_the_cells'_order": true, "rates": {"about": "log₁₀ of the rate a second of such a move, from each method's mean barrier, with an assumed prefactor of 10¹³ a second, no field, and the film and the charge unchanged. An error of 0.2 eV is 1.5 powers of ten at 400 °C.", "100 °C": {"r²SCAN": -3.2, "r²SCAN+rVV10": -2.5, "PBEsol": -1.7, "HSE06": -4.4, "DD-PBE0": -4.4, "r²SCAN's_slowest_and_fastest_cells": [-11.1, 4.9]}, "400 °C": {"r²SCAN": 4.0, "r²SCAN+rVV10": 4.4, "PBEsol": 4.8, "HSE06": 3.3, "DD-PBE0": 3.3, "r²SCAN's_slowest_and_fastest_cells": [-0.3, 8.5]}}, "by_cell": {"cell 1": {"search": "5 paths that a learned potential proposed, 144 pulls (6 of them drawing together atoms of the film that had lost a bond) and 7 bands met 93 sites and 22 converged saddles, in 9,675 force calls, of which the last 4,098 gained little or nothing.", "barrier_eV": {"r²SCAN": 1.78, "r²SCAN+rVV10": 1.73, "PBEsol": 1.66, "HSE06": 1.9, "DD-PBE0": 1.84}, "r²SCAN": {"lowest_site": {"film's_bonds_changed": {"broken": {"Si–C": 1}}, "neighbours_Å": "C 2.28, Si 2.66", "guest's_Bader_charge_e": 0.33, "cell's_moment_μB": 1.0, "guest's_Hirshfeld_moment_μB": 0.82, "highest_filled_level": {"over_the_film's_valence_edge_eV": 2.43, "share_on_the_guest": 0.69}, "lowest_empty_level": {"over_the_film's_valence_edge_eV": 4.18, "share_on_the_guest": 0.64}, "film's_strain_energy_eV": 4.23, "atoms_within_3.6_Å_of_the_guest_xyz": "C -0.69 -1.07 -1.89; Si 0.88 1.96 -1.56; H -1.48 -0.47 -2.34; H 0.15 -1.14 -2.58; H -1.06 -2.06 -1.62; H -3.21 -0.39 -0.01; H 3.30 -0.63 -0.31; O -0.08 2.17 -2.85; O 2.38 1.67 -2.10"}, "highest_top": {"distance_from_the_lowest_site_Å": 9.8, "film's_bonds_changed_since_then": {"made": {"Si–C": 1}}, "neighbours_Å": "O 2.40", "guest's_Bader_charge_e": 0.11, "cell's_moment_μB": 1.0, "guest's_Hirshfeld_moment_μB": 0.76, "highest_filled_level": {"over_the_film's_valence_edge_eV": 4.33, "share_on_the_guest": 0.6}, "lowest_empty_level": {"over_the_film's_valence_edge_eV": 5.18, "share_on_the_guest": 0.57}, "film's_strain_energy_eV": 0.74, "atoms_within_3.6_Å_of_the_guest_xyz": "O 0.46 1.93 -1.35; H -1.83 -1.46 1.13; H -0.37 -1.97 2.04; C -1.19 -2.30 1.40; O 0.82 -2.88 -0.61; H -1.85 2.02 1.38; H 0.87 -0.21 2.96; H -0.26 -0.70 -3.17; H 2.35 2.07 1.18; H -2.67 2.04 -0.18; H 0.85 2.67 1.88; Si -0.63 -3.32 -0.04; H -1.78 0.17 -2.95; Si 0.14 1.73 -2.98; Si 0.99 3.28 -0.50; C -0.80 0.22 -3.42; C 1.65 2.90 1.17"}, "hops": [{"top_eV": 1.77, "neighbours_at_the_top_Å": "Si 2.86", "next_site_eV": 0.26, "neighbours_there_Å": "none (the nearest is H at 2.98)", "guest_moves_Å": 2.3, "film's_largest_move_Å": 5.0, "lesser_sites_passed": 2}, {"top_eV": 0.94, "neighbours_at_the_top_Å": "none (the nearest is H at 2.46)", "next_site_eV": 0.39, "neighbours_there_Å": "none (the nearest is H at 2.86)", "guest_moves_Å": 4.9, "film's_largest_move_Å": 1.7}, {"top_eV": 1.78, "neighbours_at_the_top_Å": "O 2.40", "next_site_eV": 0.3, "neighbours_there_Å": "none (the nearest is H at 2.81)", "guest_moves_Å": 7.7, "film's_largest_move_Å": 1.3, "lesser_sites_passed": 2}], "film's_bonds_changed_at_the_end": {"made": {"Si–C": 1}}, "lasting_change_in_the_film_eV": 0.0}}, "cell 2": {"search": "10 paths that a learned potential proposed, 156 pulls (7 of them drawing together atoms of the film that had lost a bond) and 10 bands met 99 sites and 33 converged saddles, in 10,401 force calls, of which the last 3,884 gained little or nothing.", "barrier_eV": {"r²SCAN": 1.68, "r²SCAN+rVV10": 1.67, "PBEsol": 1.54, "HSE06": 1.7, "DD-PBE0": 1.8}, "r²SCAN": {"lowest_site": {"film's_bonds_changed": {"broken": {"C–H": 1}}, "neighbours_Å": "H 1.80, C 2.31", "guest's_Bader_charge_e": 0.73, "cell's_moment_μB": 1.0, "guest's_Hirshfeld_moment_μB": 0.8, "highest_filled_level": {"over_the_film's_valence_edge_eV": 3.1, "share_on_the_guest": 0.66}, "lowest_empty_level": {"over_the_film's_valence_edge_eV": 4.87, "share_on_the_guest": 0.61}, "film's_strain_energy_eV": 4.79, "atoms_within_3.6_Å_of_the_guest_xyz": "H -1.62 -0.60 0.51; C -0.06 -1.23 -1.95; H 0.97 -1.52 -2.11; H -0.65 -2.12 -1.75; O -2.01 2.62 0.72; Si -0.74 -0.25 -3.33; O -0.20 1.28 -3.27; H -1.24 -3.01 1.44; O 2.35 -2.65 0.59"}, "highest_top": {"distance_from_the_lowest_site_Å": 0.2, "film's_bonds_changed_since_then": "none", "neighbours_Å": "H 1.85", "guest's_Bader_charge_e": 0.33, "cell's_moment_μB": 1.0, "guest's_Hirshfeld_moment_μB": 0.84, "highest_filled_level": {"over_the_film's_valence_edge_eV": 3.35, "share_on_the_guest": 0.46}, "lowest_empty_level": {"over_the_film's_valence_edge_eV": 5.01, "share_on_the_guest": 0.63}, "film's_strain_energy_eV": 2.06, "atoms_within_3.6_Å_of_the_guest_xyz": "H -0.61 -1.58 -0.74; C 0.05 -1.45 -2.11; H 1.12 -1.63 -2.07; O -1.87 2.55 0.56; H -0.46 -2.42 -2.20; H -1.08 -3.09 1.24; Si -0.55 -0.36 -3.46; O 0.93 0.75 3.33; O 0.06 1.14 -3.41"}, "hops": [{"top_eV": 1.68, "neighbours_at_the_top_Å": "H 1.85", "next_site_eV": 0.07, "neighbours_there_Å": "none (the nearest is O at 3.29)", "guest_moves_Å": 0.9, "film's_largest_move_Å": 2.0}, {"top_eV": 0.8, "neighbours_at_the_top_Å": "none (the nearest is O at 2.92)", "next_site_eV": 0.28, "neighbours_there_Å": "none (the nearest is H at 3.13)", "guest_moves_Å": 6.0, "film's_largest_move_Å": 1.5, "lesser_sites_passed": 1}, {"top_eV": 0.55, "neighbours_at_the_top_Å": "none (the nearest is H at 2.75)", "next_site_eV": 0.32, "neighbours_there_Å": "none (the nearest is H at 2.80)", "guest_moves_Å": 4.5, "film's_largest_move_Å": 2.5, "lesser_sites_passed": 2}], "film's_bonds_changed_at_the_end": {"made": {"C–H": 1}}, "lasting_change_in_the_film_eV": 0.0}}, "cell 3": {"search": "127 pulls and 0 bands met 56 sites and 9 converged saddles, in 4,789 force calls, of which the last 3,743 gained little or nothing.", "barrier_eV": {"r²SCAN": 0.75, "r²SCAN+rVV10": 0.71, "PBEsol": 0.64, "HSE06": 0.83, "DD-PBE0": 0.81}, "r²SCAN": {"lowest_site": {"film's_bonds_changed": "none", "neighbours_Å": "none (the nearest is H at 3.09)", "guest's_Bader_charge_e": 0.11, "cell's_moment_μB": 3.0, "guest's_Hirshfeld_moment_μB": 2.49, "highest_filled_level": {"over_the_film's_valence_edge_eV": 2.32, "share_on_the_guest": 0.7}, "lowest_empty_level": {"over_the_film's_valence_edge_eV": 4.67, "share_on_the_guest": 0.66}, "film's_strain_energy_eV": 0.05, "atoms_within_3.6_Å_of_the_guest_xyz": "H -3.05 -0.47 0.15; H 2.00 -2.39 0.54; H 0.59 2.83 1.72; H 2.10 2.49 0.87; H 0.33 -1.87 2.83; H 0.87 -2.57 -2.07; H -1.06 -3.26 -0.33; H 3.32 0.52 -0.89; O 0.14 3.21 -1.35; H -2.87 -1.01 1.82"}, "highest_top": {"distance_from_the_lowest_site_Å": 10.1, "film's_bonds_changed_since_then": "none", "neighbours_Å": "none (the nearest is H at 2.82)", "guest's_Bader_charge_e": 0.12, "cell's_moment_μB": 3.0, "guest's_Hirshfeld_moment_μB": 2.4, "highest_filled_level": {"over_the_film's_valence_edge_eV": 2.63, "share_on_the_guest": 0.61}, "lowest_empty_level": {"over_the_film's_valence_edge_eV": 4.69, "share_on_the_guest": 0.65}, "film's_strain_energy_eV": 0.51, "atoms_within_3.6_Å_of_the_guest_xyz": "H -2.02 -0.45 1.91; H 1.59 -1.90 -1.39; H -1.85 2.17 -0.12; H 0.70 -1.08 -2.69; H 1.85 -2.39 0.95; H 2.35 1.78 1.37; H -1.70 2.20 -1.88; C 1.35 -1.92 -2.45; H 3.01 0.18 1.70; O -0.05 1.62 3.06; C -2.40 2.32 -1.05"}, "hops": [{"top_eV": 0.41, "top_is": "the highest point of a pull or a band, as no saddle converged", "neighbours_at_the_top_Å": "none (the nearest is H at 3.00)", "next_site_eV": 0.15, "neighbours_there_Å": "none (the nearest is H at 2.97)", "guest_moves_Å": 4.1, "film's_largest_move_Å": 2.5, "lesser_sites_passed": 2}, {"top_eV": 0.36, "neighbours_at_the_top_Å": "none (the nearest is H at 2.89)", "next_site_eV": 0.15, "neighbours_there_Å": "none (the nearest is H at 2.99)", "guest_moves_Å": 0.3, "film's_largest_move_Å": 0.6, "lesser_sites_passed": 1}, {"top_eV": 0.5, "top_is": "the highest point of a pull or a band, as no saddle converged", "neighbours_at_the_top_Å": "none (the nearest is H at 2.86)", "next_site_eV": 0.36, "neighbours_there_Å": "none (the nearest is H at 3.00)", "guest_moves_Å": 4.6, "film's_largest_move_Å": 2.0, "lesser_sites_passed": 1}, {"top_eV": 0.75, "neighbours_at_the_top_Å": "none (the nearest is H at 2.82)", "next_site_eV": 0.03, "neighbours_there_Å": "none (the nearest is H at 3.18)", "guest_moves_Å": 6.0, "film's_largest_move_Å": 1.8}], "film's_bonds_changed_at_the_end": "none", "lasting_change_in_the_film_eV": 0.06}}, "cell 4": {"search": "128 pulls and 6 bands met 36 sites and 3 converged saddles, in 5,240 force calls, of which the last 3,644 gained little or nothing.", "barrier_eV": {"r²SCAN": 0.6, "r²SCAN+rVV10": 0.5, "PBEsol": 0.52, "HSE06": 0.74, "DD-PBE0": 0.71}, "r²SCAN": {"lowest_site": {"film's_bonds_changed": "none", "neighbours_Å": "none (the nearest is H at 3.24)", "guest's_Bader_charge_e": 0.08, "cell's_moment_μB": 3.0, "guest's_Hirshfeld_moment_μB": 2.6, "highest_filled_level": {"over_the_film's_valence_edge_eV": 2.05, "share_on_the_guest": 0.74}, "lowest_empty_level": {"over_the_film's_valence_edge_eV": 4.43, "share_on_the_guest": 0.71}, "film's_strain_energy_eV": 0.01, "atoms_within_3.6_Å_of_the_guest_xyz": "H -3.06 0.75 -0.74; H 3.21 0.05 0.73; H 0.28 1.13 3.26; H 0.19 -1.10 -3.29; H -0.76 -3.25 1.11; H 2.97 0.12 -1.93; H -3.16 -0.68 1.54"}, "highest_top": {"distance_from_the_lowest_site_Å": 5.6, "film's_bonds_changed_since_then": "none", "neighbours_Å": "none (the nearest is H at 2.84)", "guest's_Bader_charge_e": 0.12, "cell's_moment_μB": 3.0, "guest's_Hirshfeld_moment_μB": 2.44, "highest_filled_level": {"over_the_film's_valence_edge_eV": 2.6, "share_on_the_guest": 0.64}, "lowest_empty_level": {"over_the_film's_valence_edge_eV": 4.75, "share_on_the_guest": 0.67}, "film's_strain_energy_eV": 0.35, "atoms_within_3.6_Å_of_the_guest_xyz": "H 1.24 0.83 2.42; H -2.09 0.25 -2.05; H 0.70 -2.70 -0.96; H -0.70 2.64 1.45; H 1.64 2.32 1.56; H 2.28 -2.00 -1.32; H -1.78 1.99 -2.06; H -2.87 -1.92 0.09; C 1.47 -2.62 -1.72; C 1.72 1.80 2.51; O -2.79 -0.41 2.19"}, "hops": [{"top_eV": 0.6, "top_is": "a site with next to no barrier beside it", "neighbours_at_the_top_Å": "none (the nearest is H at 2.84)", "next_site_eV": 0.0, "neighbours_there_Å": "none (the nearest is H at 3.23)", "guest_moves_Å": 12.5, "film's_largest_move_Å": 2.1, "lesser_sites_passed": 5}], "film's_bonds_changed_at_the_end": "none", "lasting_change_in_the_film_eV": 0.0}}}, "run_times": ["further relaxations at one charge, in r²SCAN at the searches' cutoff, in our DFT code, 4 runs (145 atoms): 1,809 to 8,864 s each on 16 vCPUs (AMD EPYC, AMD EPYC 9755, Intel Xeon).", "a stretch of the search for hops, in r²SCAN at the searches' cutoff, in our DFT code, 5 runs (145 atoms): 7,451 to 9,249 s each on 16 vCPUs (Intel Xeon).", "a stretch of the search for hops, in r²SCAN at the searches' cutoff, in our DFT code, 6 runs (145 atoms): 55 to 1,704 s each on one H100.", "searches for saddles and their ends with a learned potential, and not DFT, 4 runs (145 atoms): 345 to 509 s each on one shared H100.", "saddles from proposed paths, in r²SCAN at the searches' cutoff, in our DFT code, 2 runs (145 atoms): 371 to 838 s each on one H100.", "single points in r²SCAN, with the search for lower states, in our DFT code, 10 runs (144 to 145 atoms): 75 to 2,068 s each on 8 vCPUs (AMD EPYC, Intel Xeon).", "single points in r²SCAN, then r²SCAN+rVV10, then PBEsol, with the search for lower states, in our DFT code, 9 runs (145 atoms): 205 to 1,041 s each on 8 vCPUs (AMD EPYC, Intel Xeon).", "single points in HSE06, then DD-PBE0, with the search for lower states, in our DFT code, 9 runs (145 atoms): 27 to 43 s each on one H100.", "relaxations of the film with the guest taken out, in r²SCAN at the searches' cutoff, in our DFT code, 4 runs (144 atoms): 93 to 1,783 s each on 4 vCPUs (AMD EPYC, Intel Xeon).", "bands that could complete a lower chain, in r²SCAN at the searches' cutoff, in our DFT code (145 atoms): 52 s on one H100."]}